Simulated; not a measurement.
{"formula": "La3AlN", "space_group": "Pm-3m", "property": "electron–phonon coupling and superconductivity", "method": {"name": "Harmonic phonons and their coupling to the electrons by linear response in r²SCAN, without spin–orbit coupling, and then the isotropic Eliashberg equations, with an assumed μ* of 0.13, the conventional value (arXiv:cond-mat/9604124), which we take at the phonons' root mean square energy", "program": "dft", "known_error": "In our tests on 39 superconductors it gave 0.3 to 5.5 times the measured transition temperature, and typically 1.3 times, on 20 its λ was typically 1.5 times the value inferred from experiment, and a few metals that hardly superconduct, or don't, got transitions of up to 12 K."}, "notes": ["The mesh of phonons stands for a supercell 15 Å wide. The electrons' smearing of 0.4 eV, with which the phonons were calculated, can hide a weak charge-density wave. For the sums over the Fermi surface, the phonons and their coupling were interpolated onto a much denser mesh.", "A transition temperature of zero means that none was found down to 0.1 K.", "Our own script gets the gap at 0 K, which is Δ and not 2Δ, from the isotropic transition by Mitrović's fit, the coherence length from that gap, and the penetration depth from λ and the plasma energy, as means over directions for a crystal without defects."], "caution": "Some of these results are doubtful; see the notes after them.", "structure": {"cell": {"a": 5.082}, "sites": [["La", "3c", 0, 0.5, 0.5], ["Al", "1a", 0, 0, 0], ["N", "1b", 0.5, 0.5, 0.5]], "relaxed_in": "r²SCAN+rVV10", "starting_structure": "a calculated one from the Materials Project"}, "values": {"electron_phonon_coupling_lambda": 0.36, "lambda_by_the_element_that_moves": {"La": 0.27, "Al": 0.05, "N": 0.05}, "three_lowest_branches_share_of_lambda_percent": 20, "most_strongly_coupled_share_of_the_zone_that_gives_half_of_lambda_percent": 42, "superconducting_temperature_K": 0.11, "superconducting_temperature_at_other_mu_star_K": {"0.10": 0.32, "0.16": 0}, "superconducting_temperature_anisotropic_K": 0.14, "superconducting_temperature_by_mcmillans_formula_K": 0.13, "superconducting_temperature_by_allen_and_dynes_formula_K": 0.13, "superconducting_gap_meV": 0.017, "london_penetration_depth_nm": 70, "coherence_length_nm": 4400, "sommerfeld_coefficient_with_phonon_enhancement_mJ_per_K2_per_mol_of_formula_units": 7.3, "states_of_both_spins_at_fermi_level_per_eV_per_atom": 0.45, "plasma_energy_eV": 3.3, "root_mean_square_fermi_speed_1e6_m_per_s": 0.49, "coupling_weighted_logarithmic_mean_phonon_energy_meV": 13, "coupling_weighted_root_mean_square_phonon_energy_meV": 19, "lambda_times_mean_square_phonon_energy_meV2": 130, "phonon_energy_below_which_half_of_lambda_lies_meV": 12, "highest_phonon_energy_meV": 46}, "ground_state": {"method": "r²SCAN+rVV10", "program": "dft", "energy_above_hull_meV_per_atom": 0, "magnetic_order": "none"}, "notes_on_the_results": {"notes": ["The values aren't for the structure given, but for the one to which it relaxes again in r²SCAN without dispersion forces, where its volume is 1.1% larger.", "The anisotropic transition temperature is from equations that let the gap vary over the Fermi surface, and follow the density of states away from the Fermi level. At a quarter of that temperature, the middle 90% of the states at the Fermi level have gaps of 0.013 to 0.024 meV, a spread of 60% of their mean. With a transition under 1 K, that spread is unsure, and isn't among the values.", "With an eighth of the points on the mesh for the Fermi surface, λ comes out within 1%, and the transition within 0.1 K. The full mesh's density of states is within 3% of the converged one. The phonons' own mesh wasn't refined. The phonons were calculated directly at none of the wavevectors that would double the primitive cell, so an instability there could be missed."]}, "run_times": {"this_property": ["r²SCAN single point, 2 runs (5 atoms): 4 s (5×5×5 k-mesh) and 8 s (686 k-points) on 4 vCPUs (AMD EPYC).", "r²SCAN relaxation (5 atoms, 500 k-points, 4 steps): 10 s on 4 vCPUs (Intel Xeon 6975P-C).", "r²SCAN DFPT electron–phonon coupling with its ground state, Boltzmann resistivity and Eliashberg equations (5 atoms, 6×6×6 k-mesh, 3×3×3 q-mesh, 16×16×16 fine k- and q-mesh): 4.0 min on 16 vCPUs (AMD EPYC).", "Together these used 66 vCPU-minutes."]}}